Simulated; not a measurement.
{"formula": "NaBO2", "space_group": "R-3c", "property": "relaxed structure and ground state", "method": {"name": "LDA", "program": "dft", "in_general": "The crystal is relaxed with density functional theory in a plane-wave PAW code, using LDA, the local density approximation, with spin. DFT starts from a learned potential's guess (PET-MAD or PET-OMat) where that lies near the starting structure, and from the starting structure too where the guess goes far. A few collinear magnetic orders are tried wherever a moment survives, and the relaxation keeps the starting symmetry unless such an order lowers it. All this is at 0 K, for perfectly ordered crystals, without zero-point energy, spin–orbit coupling, a Hubbard U or long-range dispersion forces.", "caveats": ["Its PAW files were made for PBE, and in tests two programs' LDA formation energies typically differed by 0.01 eV per atom, and by 0.02 in oxides."]}, "values": {"volume_Å3_per_atom": 10.15, "density_g_per_cm3": 2.69, "formation_energy_eV_per_atom": -2.501, "band_gap_eV": 4.29, "least_direct_gap_eV": 4.29, "magnetic_order": "none"}, "structure": {"cell": {"a": 11.72, "c": 6.144}, "sites": [["Na", "18e", 0.4375, 0, 0.25], ["B", "18e", 0.1221, 0, 0.25], ["O", "18e", 0.2334, 0, 0.25], ["O", "18e", 0.8825, 0, 0.25]], "relaxed_in": "LDA", "starting_structure": "a calculated one from the Materials Project", "before_relaxation": {"space_group": "R-3c", "cell": {"a": 11.839, "c": 6.311}, "sites": [["Na", "18e", 0.4368, 0, 0.25], ["B", "18e", 0.1218, 0, 0.25], ["O", "18e", 0.2323, 0, 0.25], ["O", "18e", 0.8832, 0, 0.25]]}}, "notes_on_the_results": {"notes": ["Relaxed NaBO₂: space group R-3c, 24 atoms in the primitive cell, 10.15 Å³ per atom, 2.69 g/cm³", "Neighbours: Na has 7 O at 2.37 to 2.55 Å. B has 3 O (1 at 1.30 and 2 at 1.40 Å). O1 has 1 B at 1.30 Å and 5 Na (2 at 2.37, 1 at 2.39 and 2 at 2.55 Å). O2 has 2 B at 1.40 Å (124° apart) and 2 Na at 2.42 Å. The shortest Na–B distance is 2.78 Å and Na–Na 2.94 Å.", "Formation energy: −2.501 eV per atom, from bcc Na (space group Im-3m), α-rhombohedral B (space group R-3m) and O₂ molecules.", "Magnetism: no moments survive from a start with parallel spins.", "Band gap (LDA): 4.29 eV, direct, at Γ."]}, "run_times": {"this_calculation": ["The learned potential PET-MAD, first guess at the structure, which DFT may not use (24 atoms): 12 s on 4 vCPUs (Intel Xeon).", "LDA single point, 2 runs (24 atoms): 7 s (175 k-points) and 8 s (54 k-points, spin-polarised) on 4 vCPUs (AMD EPYC).", "LDA relaxation (24 atoms, 54 k-points, 7 steps): 9 s on 4 vCPUs (AMD EPYC).", "LDA single point with band energies, 2 runs (24 atoms, 54 k-points): 5 s (bands at 3 k-points) and 10 s (bands at 48 k-points) on 4 vCPUs (AMD EPYC).", "Together these used 3.4 vCPU-minutes."]}}